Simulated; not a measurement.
{"formula": "BiCu2AlS4", "space_group": "I-42m", "property": "Bader charges", "method": {"name": "r²SCAN, with Bader's analysis of the density", "program": "our DFT code", "known_error": "In our tests on over 100 crystals, our DFT code's and VASP's mean charges of an element differed by 0.01 e in the median, and by about 0.3 e at most, in perchlorates, where our DFT code's match a calculation with all the electrons."}, "notes": ["A Bader charge is not an oxidation state: in a salt it's usually smaller, and in an alloy it also counts how the atoms share the space.", "Our own script averages the atoms' charges, and gives any maximum of the density on a bond between two like atoms of a non-metal or metalloid to those atoms.", "The values leave out spin–orbit coupling.", "The remaining notes are on the crystal's structure and ground state.", "The ground state's two gaps alone don't show whether spin–orbit coupling has inverted the bands.", "r²SCAN puts Cu's and Ag's filled d levels too high, so such a compound's gap is typically 0.6 to 1.1 eV too narrow, and can close.", "With spin–orbit coupling a gap in r²SCAN is usually too narrow, unless the bands are inverted, so it needn't be nearer the real one than the gap without."], "values": {"mean_charges_e": {"Bi": 1.3, "Cu": 0.53, "Al": 2.33, "S": -1.17}, "mean_basin_volumes_Å3": {"Bi": 25.8, "Cu": 14.4, "Al": 5.3, "S": 27.1}}, "structure": {"cell": {"a": 5.666, "c": 10.477}, "sites": [["Bi", "2a", 0, 0, 0], ["Cu", "4d", 0, 0.5, 0.25], ["Al", "2b", 0, 0, 0.5], ["S", "8i", 0.2152, 0.2152, 0.3604]], "relaxed_in": "r²SCAN", "starting_structure": "a calculated one from the Alexandria database"}, "ground_state": {"method": "r²SCAN", "program": "our DFT code", "energy_above_hull_meV_per_atom": 71, "magnetic_order": "none"}, "run_times": {"this_property": ["Our DFT code, r²SCAN single point with Bader charges (8 atoms, 245 k-points): 12 s on 4 vCPUs (AMD EPYC)."]}}